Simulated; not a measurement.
{"formula": "C3H10Cu2N14", "space_group": "P-1", "property": "orbital make-up of the electronic states", "method": {"name": "r²SCAN+rVV10, with Löwdin's projections of the states", "program": "our DFT code", "known_error": "In our tests on 61 crystals, our DFT code and VASP agreed within 0.05 eV on a centre and 1 point on a share nine times in ten, but another choice of orbitals often changes a share by 10 to 60% of itself, and typically moves a centre by 0.1 eV, or by 0.3 for an early metal's d and 0.7 for a metal's p."}, "notes": ["Our DFT code projects the states on free atoms' orbitals, made orthogonal by Löwdin's method, and our own script averages over energy, so counts and shares are approximate.", "A shell's centre is the mean energy of the middle 80% of its filled states, over all its element's atoms, and its marks are the means around their 10% and 90% points. Its count includes its share of the bonds, so a formally empty shell has one too.", "What a shell has below the lowest energy that is counted, as in the 2s bands of N, O and F, is left out, so its count can be short.", "Energies are from the valence-band top, and states are counted down to −12 eV. A shell may have gaps between its marks, so its centre is a mean and needn't be a level. Weight in a distant band can pull a mark far out, and the centre too.", "The shares of the highest filled and the lowest empty state are means over any states that are degenerate with them. Those within 0.3 eV can differ, since a flatter band nearby can outweigh that state.", "The rest of the states lies in shells that aren't named, such as most elements' outer s, or in no orbital, as between the atoms. Most metals' empty p shells aren't projected on, so their neighbours' counts and shares take in part of that weight.", "The remaining notes are on the crystal's structure and ground state.", "r²SCAN makes azides too stable beside N₂. So an azide can seem stable though the real one would release energy by giving off N₂.", "Without a U, the gap in r²SCAN+rVV10 of a compound with moments on an open d shell can be several times too narrow.", "r²SCAN+rVV10 can choose the wrong magnetic order, or give one to a crystal that really has none."], "structure": {"cell": {"a": 7.387, "b": 8.107, "c": 9.778, "alpha": 91.55, "beta": 92.94, "gamma": 98.61}, "sites": [["Cu", "2i", 0.1951, 0.4273, 0.4731], ["Cu", "2i", 0.22, 0.7188, 0.6847], ["C", "2i", 0.1185, 0.9838, 0.8461], ["C", "2i", 0.1853, 0.6461, 0.9748], ["C", "2i", 0.2902, 0.936, 0.9152], ["N", "2i", 0.1168, 0.6612, 0.4891], ["N", "2i", 0.1126, 0.9306, 0.6998], ["N", "2i", 0.1543, 0.4283, 0.2754], ["N", "2i", 0.1515, 0.7554, 0.3964], ["N", "2i", 0.1804, 0.8416, 0.3071], ["N", "2i", 0.2336, 0.3495, 0.2], ["N", "2i", 0.2577, 0.1991, 0.4818], ["N", "2i", 0.299, 0.4975, 0.6599], ["N", "2i", 0.3035, 0.2753, 0.1205], ["N", "2i", 0.2965, 0.7573, 0.8844], ["N", "2i", 0.3706, 0.4104, 0.738], ["N", "2i", 0.3937, 0.1663, 0.433], ["N", "2i", 0.4393, 0.3261, 0.8097], ["N", "2i", 0.4778, 0.8738, 0.6127], ["H", "2i", -0.0178, 0.9178, 0.6568], ["H", "2i", -0.0049, 0.9203, 0.8897], ["H", "2i", 0.0437, 0.6688, 0.9661], ["H", "2i", 0.1187, 0.1181, 0.8588], ["H", "2i", 0.19, 0.0182, 0.6452], ["H", "2i", 0.1897, 0.5167, 0.944], ["H", "2i", 0.2374, 0.6681, 0.0813], ["H", "2i", 0.2945, 0.9615, 0.0258], ["H", "2i", 0.4103, 0.0081, 0.8734], ["H", "2i", 0.43, 0.7372, 0.8955]], "relaxed_in": "r²SCAN+rVV10", "starting_structure": "a measured one from the Crystallography Open Database"}, "values": {"filled_shells": {"Cu 3d": {"electrons_per_atom": 9.3, "centre_eV": -2.42, "lower_mark_eV": -4.6, "upper_mark_eV": -0.9}, "C 2p": {"electrons_per_atom": 2.9, "centre_eV": -5.68, "lower_mark_eV": -8.7, "upper_mark_eV": -3.5}, "N 2p": {"electrons_per_atom": 3.3, "centre_eV": -5.34, "lower_mark_eV": -8.4, "upper_mark_eV": -0.9}, "H 1s": {"electrons_per_atom": 0.6, "centre_eV": -5.91, "lower_mark_eV": -9.7, "upper_mark_eV": -3.3}}, "shares_within_0.3_eV_of_the_valence_band_top_percent": {"N 2p": 68, "Cu 3d": 25, "H 1s": 1, "C 2p": 1, "the rest": 4}, "shares_within_0.3_eV_of_the_conduction_band_bottom_percent": {"Cu 3d": 48, "N 2p": 44, "H 1s": 1, "the rest": 7}, "shares_of_the_highest_filled_state_percent": {"N 2p": 72, "Cu 3d": 23, "H 1s": 1, "C 2p": 1, "the rest": 3}, "shares_of_the_lowest_empty_state_percent": {"Cu 3d": 49, "N 2p": 43, "the rest": 8}}, "ground_state": {"method": "r²SCAN+rVV10", "program": "our DFT code", "energy_above_hull_meV_per_atom": 357, "magnetic_order": "antiferromagnetic"}, "notes_on_the_results": {"notes": ["The remaining notes are on the crystal's structure and ground state.", "Its volume ends 6% smaller than in the measured structure from which it began. The calculation leaves out thermal and zero-point expansion."]}, "run_times": {"this_property": ["Our DFT code, r²SCAN+rVV10 single point with density of states (116 atoms, 3×3×3 k-mesh, 175-point k-mesh for the density of states, spin-polarised): 12 min on 16 vCPUs (AMD EPYC)."]}}